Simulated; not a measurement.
{"formula": "MnMoO4", "space_group": "P2/c", "property": "relaxed structure and ground state", "method": {"name": "r²SCAN+U (U = 1.7 eV on Mn and 2.7 eV on Mo)", "program": "dft", "in_general": "The crystal is relaxed with density functional theory in a plane-wave PAW code, using r²SCAN+U, with spin. That is r²SCAN, a meta-GGA functional, with Dudarev's U of 1.4 eV on Ti, 1 eV on V, 1 eV on Cr, 1.7 eV on Mn, 2.5 eV on Fe, 2.3 eV on Co, 2.4 eV on Ni, 2.7 eV on Mo and 3 eV on W. DFT starts from a learned potential's guess (PET-MAD or PET-OMat) where that lies near the starting structure, and from the starting structure too where the guess goes far. A few collinear magnetic orders are tried wherever a moment survives, and the relaxation keeps the starting symmetry unless such an order, or an order of the orbitals, lowers it. All this is at 0 K, for perfectly ordered crystals, without zero-point energy, spin–orbit coupling or long-range dispersion forces. Each U acts on the metal's d orbitals, made orthogonal to its neighbours' orbitals. Shinagawa et al. fitted the values to oxides' enthalpies and cathodes' voltages (2026, arXiv:2611.35542), and we refitted V's and Fe's to measured enthalpies, since theirs act on other orbitals and are too strong on these. With a U the d electrons can settle in several states. So where a magnetic ion's electrons have a choice of orbitals, or a magnet has little or no gap, the DFT code searches for the lowest state within the cell. Where its orbitals have less symmetry than the crystal, the atoms are free to follow. Bonding puts some charge into orbitals that are formally empty, most often under 0.4 of an electron for each orbital and spin, but up to about 0.75 in those that point at the anions around trivalent or tetravalent Mn or Ni. So a d shell's printed occupations add up to more than its ion's count, by about 0.3 for a divalent ion in an oxide, 1 for a trivalent one, 2 for a tetravalent one, and 2 to 4.5 where it is formally empty.", "caveats": ["The reference energies of O₂, F₂, Cl₂ and each metal with a U, and most values of U, were fitted to measured formation enthalpies, which may have included this crystal's.", "This is the dense wolframite form. The usual form is in C2/m, and is calculated apart."]}, "values": {"volume_Å3_per_atom": 11.44, "density_g_per_cm3": 5.2, "formation_energy_eV_per_atom": -2.068, "band_gap_eV": 1.8, "least_direct_gap_eV": 1.91, "magnetic_order": "antiferromagnetic", "net_spin_moment_μB_per_formula_unit": 0.0, "largest_atomic_spin_moment_μB": 4.11}, "structure": {"cell": {"a": 4.803, "b": 5.765, "c": 4.958, "beta": 90.62}, "sites": [["Mn", "2e", 0, 0.1867, 0.25], ["Mo", "2f", 0.5, 0.6864, 0.25], ["O", "4g", 0.248, 0.1242, 0.6015], ["O", "4g", 0.2874, 0.3966, 0.0542]], "relaxed_in": "r²SCAN+U (U = 1.7 eV on Mn and 2.7 eV on Mo)", "starting_structure": "a calculated one from the Materials Project", "before_relaxation": {"space_group": "P2/c", "cell": {"a": 4.749, "b": 5.729, "c": 4.951, "beta": 90.59}, "sites": [["Mn", "2e", 0, 0.182, 0.25], ["Mo", "2f", 0.5, 0.6852, 0.25], ["O", "4g", 0.2451, 0.1232, 0.6006], ["O", "4g", 0.2846, 0.3942, 0.0577]]}}, "notes_on_the_results": {"notes": ["Relaxed MnMoO₄: space group P2/c, 12 atoms in the primitive cell, 11.44 Å³ per atom, 5.20 g/cm³", "Neighbours: Mn has 6 O (2 at 2.08, 2 at 2.13 and 2 at 2.28 Å) [MnO₆ octahedron, angles 76 to 109°]. Mo has 6 O (2 at 1.78, 2 at 1.89 and 2 at 2.18 Å) [MoO₆ octahedron, uneven bonds, angles 73 to 104°]. O1 has 1 Mo at 1.78 Å and 2 Mn at 2.13 and 2.28 Å. O2 has 2 Mo at 1.89 and 2.18 Å and 1 Mn at 2.08 Å. The shortest Mo–Mo distance is 3.28 Å, Mn–Mn 3.28 Å and Mn–Mo 3.51 Å.", "Formation energy: −2.068 eV per atom, from Mn's fitted energy, Mo's fitted energy and O₂'s fitted energy.", "Magnetism: antiferromagnetic, with no net moment. Spins are parallel out to 4.38 Å, and opposed in all of the Mn–Mn pairs at 4.80 Å and in none at 4.96 Å. The spins form alternating (100) layers, 4.8 Å apart. The moments within atomic spheres, whose radii are about 0.4 of each atom's shortest bond and so grow with it, are Mn ±4.11 μB.", "This is the lowest state found from 12 collinear starts. On the structure relaxed from parallel spins, rougher runs with fewer k-points give the states these energies in meV per Mn, by the share of Mn–Mn pairs that are opposed: this order (none at 3.28 Å, none at 4.38 Å, all at 4.80 Å, none at 5.76 Å and all at 5.80 Å), −6.6; none at 3.28 Å, all at 4.38 Å, all at 4.80 Å, all at 5.76 Å and all at 5.80 Å, −3.9; half at 3.28 Å, half at 4.38 Å, all at 4.80 Å, none at 5.76 Å and half at 5.80 Å, −2.8; half at 3.28 Å, half at 4.38 Å, all at 4.80 Å, all at 5.76 Å and half at 5.80 Å, −2.0; parallel, 0; all at 3.28 Å, all at 4.38 Å, none at 4.80 Å, none at 5.76 Å and all at 5.80 Å, +0.3. With the full k-points, and relaxed only where that promised a gain, this state lies 6.5 meV per Mn below parallel spins. Relaxing this order promised next to no gain, so its structure is the one to which the parallel start relaxed. The list leaves out further states, from −1.3 up.", "Occupations of the d shells' natural orbitals, out of 1 for each spin, with U = 1.7 eV on Mn and 2.7 eV on Mo: Mn, majority 0.99 × 3, 0.96 × 2 and minority 0.09 × 2, 0.03 × 3; Mo, 0.41, 0.40, 0.39, 0.37, 0.36 in both spins.", "Band gap (r²SCAN+U): 1.80 eV, indirect. The least direct gap is 1.91 eV. That is in the zone of the magnetic cell, which is twice as large as the crystal's primitive cell and folds its bands."]}, "run_times": {"this_calculation": ["r²SCAN+U single point, 22 runs (spin-polarised): from 6 s (12 atoms, 48 k-points, light settings) to 98 s (12 atoms, 300 k-points) on 4 vCPUs, summing to 6.7 min.", "r²SCAN+U relaxation (12 atoms, 72 k-points, spin-polarised, 7 steps): 20 s on 4 vCPUs (Intel Xeon 6975P-C).", "r²SCAN+U single point with band energies, 2 runs (24 atoms, 150 k-points, spin-polarised): 69 s (bands at 20 k-points) and 91 s (bands at 95 k-points) on 4 vCPUs.", "r²SCAN+U single point with band energies (24 atoms, 150 k-points, bands at 35 k-points, spin-polarised): 4 s on one H100 GPU.", "Together these used 39 vCPU-minutes and 4 s of an H100."]}}